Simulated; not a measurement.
{"step": "SiCl(CH3)3* → Si(CH3)3* + Cl*", "face": "Ru(0001)", "about": "Part of a network of reactions for the thermal atomic layer deposition of Ru on itself. The slab was cut from the crystal at rev-vdW-DF2's lattice (a = 2.711, c = 4.276 Å), and is 6.4 Å thick, with its lowest 50% of atoms held. In rev-vdW-DF2's tests of this slab with Cl, CO and an adatom, a finer k-mesh than the energies' moved an energy of adsorption by up to 0.01 eV (0.5%), a wider cell (where the site was the same) by 0.01 eV (0.6%), and more held layers by 0.07 eV (3.3%), where the percentages are of those energies' mean size.", "method": "Plane-wave PAW DFT in our DFT code. rev-vdW-DF2 made the structures and vibrations, from starts that learned potentials proposed, and r²SCAN+rVV10, optB88-vdW and RPBE are single points on those structures. optB88-vdW is close kin to rev-vdW-DF2, so their agreement shows little, and RPBE has no dispersion, so it binds large fragments too weakly. A star marks what is adsorbed. Each fragment is alone in its cell on a clean face, where a film that grows is crowded and rough. Energies are electronic, with no zero-point energy unless they say so. The slab is Ru64, with its lowest 32 atoms held, in a cell of 1.02 nm² by 25 Å, with a dipole correction. Its k-mesh is 2×2 shifted for structures and 3×3 shifted for energies, which are extrapolated from a Gaussian smearing of 0.2 eV. Each energy had a search for lower electronic states. rev-vdW-DF2's also tested for a magnet, and the other methods have spin only where it found one. Wavenumbers are with the slab held still, so by the reduced mass the stretch of a bond to one of its atoms is too low, by up to about half where that atom is much the lighter. Reactants and products are each at their lowest found, and apart, from runs that aren't among those timed here. For a metal complex that any cycle doses, a whole silane, H2, O2, O3 and N2O, that is only among the forms in which it lands from the gas. Free molecules and solids were relaxed in rev-vdW-DF2 too, in cells and meshes of their own, and each method has one cutoff for them and the slab. Atoms count as bonded within 1.22 times the sum of their covalent radii plus 0.1 Å, and hollows of different stacking aren't told apart.", "search": "The learned potential PET-MAD began 18 scans and 40 guesses with the bonds half made, and refined the lowest, which it also tried at 24 other places. Another learned potential climbed from 32 copies of the lowest tops. DFT tried 4 of the lowest paths, and a lower one may exist. Moves between sites and conformers are taken to be faster than the step. One calculator jumped between all these structures, which is the likely cause of any warning on its trajectory's energy.", "known_errors": ["Against 15 barriers of small molecules on Ru, Rh, Ir and NiAl, derived from measurements (three are those of functionals that match molecular beams, one of them RPBE), the mean absolute error was 0.41 eV (46% of the mean size) in rev-vdW-DF2, 0.50 (55%) in r²SCAN+rVV10, 0.35 (39%) in optB88-vdW and 0.16 (18%) in RPBE. On average rev-vdW-DF2 put the 7 from the gas 0.56 eV (77%) too low, the 5 splittings on the surface 0.29 eV (31%) too low and the 3 recombinations 0.28 eV (22%) too high. In rev-vdW-DF2, 29 differences between them of over 0.2 eV (0.87 on average) were 58% off, and 86% had the right sign. So rev-vdW-DF2 missed our pass mark (0.2 eV and 25%, with differences under 50% off and 85% right in sign). RPBE met it. Trends between faces are barely tested. No measured case had a halogen, a precursor or a large ligand, or was on Mo or a silicide.", "A random 162 steps were searched again on PET-MAD alone, about three times as hard and from another seed. In rev-vdW-DF2 its top was over 0.1 eV lower (about 14% of a typical barrier) in 24, and that much higher in 11. Only 10 of the lower ones were converged saddles that lead to the products, and those were at most 0.5 eV lower.", "As a test of the program alone, VASP made r²SCAN+rVV10 single points on the same structures for 1099 steps of smaller fragments without spin. Its barriers differed from our DFT code's by a mean 0.004 eV (0.6% of their mean size), and by at most 0.03."], "outcome": "The top is a saddle that was converged on DFT's forces, with a negative curvature along its mode. DFT relaxations from its two sides gave the structures before and after it. Those could stop at 0.05 eV/Å, so either may be a shelf and no true minimum.", "top_above_the_reactants_eV": {"rev-vdW-DF2": 0.54, "r²SCAN+rVV10": 0.57, "optB88-vdW": 0.63, "RPBE": 0.87, "range": "0.33 eV, 51% of their mean size (0.09 eV without RPBE)"}, "top_above_the_free_molecule_eV": {"rev-vdW-DF2": -0.16, "r²SCAN+rVV10": -0.31, "optB88-vdW": -0.15, "RPBE": 1.14, "range": "1.45 eV, 330% of their mean size (0.16 eV without RPBE)", "signs": "differ, but only by RPBE's"}, "reaction_energy_eV": {"rev-vdW-DF2": -1.23, "r²SCAN+rVV10": -1.47, "optB88-vdW": -0.99, "RPBE": -0.53, "range": "0.94 eV, 89% of their mean size (0.48 eV without RPBE)", "signs": "agree"}, "rates": {"about": "By transition-state theory, at kT/h over the highest in free energy of the top and the two sides, with no tunnelling, diffusion or count of equivalent paths. Where two fragments meet, a constant is per site, and is to be multiplied by both coverages. The adsorbate's atoms vibrate harmonically on a rigid slab, with imaginary modes and those under 50 cm⁻¹ raised to that, which understates the entropy of what is loosely bound.", "°C": [200, 300, 400], "forward": {"rev-vdW-DF2_zero_point_change_to_the_top_eV": -0.01, "rev-vdW-DF2_prefactor_over_the_top_at_300_°C_per_s": "1.0e+12", "log10_rate_constant_per_s": {"rev-vdW-DF2": [6.3, 7.3, 8.0], "r²SCAN+rVV10": [6.1, 7.1, 7.9], "optB88-vdW": [5.4, 6.6, 7.4], "RPBE": [2.9, 4.5, 5.6], "range": [3.4, 2.8, 2.4], "range_without_RPBE": [0.9, 0.7, 0.6]}}, "backward": {"rev-vdW-DF2_zero_point_change_to_the_top_eV": 0.04, "rev-vdW-DF2_prefactor_over_the_top_at_300_°C_per_s": "4.1e+13", "log10_rate_constant_per_s": {"rev-vdW-DF2": [-5.8, -2.3, 0.1], "r²SCAN+rVV10": [-8.5, -4.6, -1.9], "optB88-vdW": [-4.0, -0.9, 1.3], "RPBE": [-1.7, 1.0, 2.9], "range": [6.8, 5.6, 4.8], "range_without_RPBE": [4.5, 3.7, 3.2]}}, "from_the_gas": {"about": "Of an ideal gas that is trapped at every collision, and then either leaves or takes this step, on 15 sites a nm².", "collisions_per_site_and_s_at_10_Pa": [7700.0, 7000.0, 6500.0], "log10_chance_per_collision": {"rev-vdW-DF2": [-2.6, -2.8, -2.8], "r²SCAN+rVV10": [-1.0, -1.4, -1.7], "optB88-vdW": [-2.7, -2.8, -2.9], "RPBE": [-16.5, -14.2, -12.6], "range": [15.5, 12.8, 10.9], "range_without_RPBE": [1.7, 1.4, 1.2]}}}, "in_rev-vdW-DF2": {"apart": {"SiCl(CH3)3*": "Cl to 1 Ru", "Si(CH3)3*": "C to 1 Ru (×2); Si to 3 Ru", "Cl*": "Cl to 3 Ru"}, "along_the_path": {"before": {"eV_against_the_top_on_the_structures_mesh": -0.54, "parting_Si5–Cl14_Å": 2.16, "bonded": "Cl to 1 Ru"}, "top": {"eV_against_the_top_on_the_structures_mesh": 0.0, "parting_Si5–Cl14_Å": 2.42, "bonded": "Cl to 3 Ru"}, "after": {"eV_against_the_top_on_the_structures_mesh": -1.73, "parting_Si5–Cl14_Å": 5.13, "bonded": "Si to 3 Ru; Cl to 3 Ru"}}, "at_the_top": {"bonds_to_the_slab_Å": {"Cl14–Ru(s)": [2.51, 2.55, 2.56]}, "own_bonds_Å": {"C1–Si5": 1.86, "Si5–C6": 1.87, "Si5–C10": 1.87, "Si5–Cl14": 2.42}, "bader_charge_e": -0.02, "bader_charges_e": {"C1": -0.75, "Si5": 2.56, "C6": -0.73, "C10": -0.75, "Cl14": -0.59}, "work_function_eV": {"clean": 5.3, "with_it": 3.91}, "d_band_centre_of_the_bonded_atoms_when_clean_eV": -1.46, "largest_move_of_a_slab_atom_Å": 0.06, "wavenumbers_cm-1": "128i 11 41 59 100 106 127 145 166 179 204 210 242 250 263 593 653 672 681 731 755 810 839 847 1215 1236 1245 1367 1370 1386 1393 1399 1410 2868 2917 2934 2944 2983 3003 3005 3031 3036", "structure_Å": "C1 0.00 0.00 3.82; H2 0.94 -0.50 4.08; H3 -0.34 0.59 4.69; H4 0.20 0.70 2.99; Si5 -1.35 -1.20 3.36; C6 -1.58 -2.66 4.51; H7 -2.19 -3.44 4.02; H8 -0.63 -3.11 4.82; H9 -2.13 -2.32 5.41; C10 -2.99 -0.33 3.20; H11 -3.27 -0.03 4.23; H12 -2.94 0.58 2.58; H13 -3.79 -0.98 2.80; Cl14 0.13 -2.55 1.99; Ru(s) 1.44 -1.76 0.00; Ru(s) -1.31 -1.76 0.05; Ru(s) 0.05 -4.16 0.00"}}, "notes": ["SiCl(CH3)3* is taken as it lands from the gas, with no full bond from its Si to the slab. A form with one may be much lower, and may be the one in which it lands on another face.", "In RPBE the reactant lies above the free molecule at this structure, so that method's rates here mean little."], "run_times": ["a search for a fragment's poses with the learned potential PET-MAD (78 atoms): 621 s on 16 vCPUs (AMD EPYC).", "a search for a step's saddles with the learned potential PET-MAD (78 atoms): 1,149 s on 16 vCPUs (AMD EPYC).", "rev-vdW-DF2 search for a saddle and its ends in our DFT code, with the learned potential PET-MAD choosing the steps, 2 runs (78 atoms): 854 to 3,263 s each on 16 vCPUs (AMD EPYC, Intel Xeon).", "rev-vdW-DF2 relaxation of a slab in our DFT code (64 atoms): 29 s on 16 vCPUs (AMD EPYC).", "rev-vdW-DF2 single point on a slab in our DFT code, with a search for lower electronic states, 3 runs (64 to 78 atoms): 18 to 587 s each on 16 vCPUs (AMD EPYC, Intel Xeon).", "r²SCAN+rVV10 single point on a slab in our DFT code, with a search for lower electronic states, 2 runs (64 to 78 atoms): 115 to 188 s each on 16 vCPUs (AMD EPYC, Intel Xeon).", "optB88-vdW single point on a slab in our DFT code, with a search for lower electronic states, 2 runs (64 to 78 atoms): 35 to 48 s each on 16 vCPUs (AMD EPYC).", "RPBE single point on a slab in our DFT code, with a search for lower electronic states, 2 runs (64 to 78 atoms): 31 to 48 s each on 16 vCPUs (AMD EPYC).", "searches for saddles and their ends with a learned potential, and not DFT (78 atoms): 22 s on one shared H100.", "rev-vdW-DF2 force constants of an adsorbate by finite differences in our DFT code, 3 runs (78 atoms): 342 to 3,008 s each on 16 vCPUs (AMD EPYC, Intel Xeon)."]}